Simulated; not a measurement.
{"formula": "HoCoSn", "space_group": "Pnma", "property": "altermagnetism and spin splitting", "method": {"name": "r²SCAN", "program": "Our DFT code and BoltzTraP2 26.3.1", "known_error": "Its classing of a given order agreed with a second analysis for all 137 antiferromagnets in our tests, and r²SCAN overstated the largest splitting by 40% in the one metal that we set against photoemission (Yang et al., arXiv:2405.12575)."}, "notes": ["A mean splitting is over a k-mesh with points where symmetry allows no splitting, which in our tests made it typically 5% too low, and can hide most of a small one.", "The class leaves out the moments of the 4f electrons that are held in the core, and so holds only while those have no order of their own.", "The remaining notes are on the crystal's structure and ground state.", "Ho is calculated as trivalent, with its 4f electrons held in the core, so their moment and levels are left out. Its PAW file is pslibrary's, regenerated with an added f projector that was set by agreement with VASP.", "r²SCAN puts the magnetic metals Cr, Fe and Co too low in energy beside many of their compounds, so one that has been made can seem unstable, most of all where that element is among its competing phases.", "A non-collinear magnetic order, of which none was calculated, may be lower.", "The ground state's values with spin–orbit coupling are our DFT code's without it, plus the changes that VASP finds in r²SCAN, since our DFT code can't add it with our PAW files that hold 4f electrons in the core.", "r²SCAN can give a metal moments that are too large, or that the real one lacks, and can choose the wrong order."], "caution": "Some of these results are doubtful; see the notes after them.", "values": {"is_altermagnet_without_4f_moments": true, "largest_spin_moment_within_a_sphere_without_4f_moments_μB": 1.59, "wave_type": "d", "mean_splitting_in_the_top_1_eV_of_filled_states_eV": 0.044, "mean_splitting_in_the_bottom_1_eV_of_empty_states_eV": 0.063, "largest_splitting_in_those_filled_states_eV": 0.268, "largest_spin_polarisation_of_a_current_percent": null, "is_clearly_below_other_sorts_of_order": null, "best_other_order_less_best_altermagnet_meV_per_magnetic_atom": 11}, "structure": {"cell": {"a": 7.291, "b": 4.57, "c": 7.428}, "sites": [["Ho", "4c", 0.0234, 0.25, 0.2128], ["Co", "4c", 0.3424, 0.25, 0.9338], ["Sn", "4c", 0.2096, 0.25, 0.6024]], "relaxed_in": "r²SCAN", "starting_structure": "a calculated one from the Materials Project"}, "ground_state": {"method": "r²SCAN", "program": "our DFT code", "energy_above_hull_meV_per_atom": 39, "magnetic_order_without_4f_moments": "antiferromagnetic"}, "notes_on_the_results": {"notes": ["In the calculated order, spins are parallel out to 3.39 Å, and opposed in 3/4 of the Co–Co pairs at 4.56 Å and in none at 5.58 Å. The real crystal's pattern can be another.", "It is an altermagnet, of d-wave type. No translation or inversion takes one spin's atoms to the other's, but a twofold screw rotation does. So the two spins' bands are split, with a sign that changes across two surfaces through Γ. Of the orders that were searched, the best that isn't an altermagnet lies 11 meV per Co higher. That compares the best order of each sort on the structure and k-points of the search's rougher runs, and so leaves out what each gains by relaxing. An order that alternates from cell to cell is no altermagnet. For each of the 7 distinct ways to double the cell, the one that is most like this order was also run, with no atom moved from this order's own relaxed structure. The lowest of those, which alternates across the (010) planes, lies 15 meV per Co higher. The energy that is given for the best other order counts the lowest of the doubled cells too.", "The splittings leave out spin–orbit coupling, and are between each band and the same band of the other spin at its k-point. The largest splitting found in the top 1 eV of the filled states is 0.27 eV, between −0.82 and −0.55 eV from the Fermi level, at a point near k = (0.21, 0.28, 0.21). Bands are paired in order of energy, which understates a splitting where they cross. By BoltzTraP2, at 300 K and with one relaxation time for both spins, a current is polarised by 1% at most, which is less than the k-mesh resolves. Here k is in the reciprocal axes of the conventional cell.", "The remaining notes are on the crystal's structure and ground state.", "Learned potentials relaxed some other structures of this formula and put them higher, and DFT didn't calculate them, so one may still be lower."]}, "run_times": {"this_property": ["BoltzTraP2, band interpolation and Boltzmann transport for one spin (12 atoms, 7 bands, 250 irreducible k-points): 3 s on 16 vCPUs (AMD EPYC).", "Our DFT code, r²SCAN single point, 8 runs (spin-polarised): from 19 s (12 atoms, 192 k-points) to 78 s (24 atoms, 96 k-points) on 16 vCPUs (AMD EPYC), summing to 7.2 min.", "Together these used 1.9 vCPU-hours."]}}